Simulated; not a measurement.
{"title": "The residual resistivity of Co (hcp) with P on sites of Co, 12.0 for each 100 of all its sites", "composition, at.%": {"Co": 88.0, "P": 12.0}, "the perfect crystal": "Co (hcp), P6_3/mmc (194)", "series": ["The residual resistivity of Co (hcp) with P on sites of Co", "The residual resistivity of Co (hcp) with defects, about 12 for each 100 of all the crystal's sites", "The residual resistivity of metals with P on sites of the host, about 12 for each 100 of all the crystal's sites"], "method": "The Kubo–Greenwood formula, summed by our own script on the levels and velocities of plane-wave PAW DFT in VASP 6.6.1, in PBEsol, r²SCAN and LDA, all on structures that PBEsol relaxed at 400 eV on 2×2×2 k-points. Each method has one self-consistent run on each cell, on 8 other inequivalent k-points, at 400 eV, with a Gaussian smearing of 0.1 eV and the PBE PAW datasets P and Co. The moments are collinear and began parallel, but were free to turn over, and no other magnetic order was tried. Each spin's resistivity is fitted alone, and the two are combined in parallel, as if no spin flipped. PBEsol comes first, since r²SCAN tends to overestimate metals' moments. A periodic cell conducts perfectly by itself, so each one's conductivity, as a mean over directions, was summed with an added scattering rate η of 0.1 to 0.5 eV (a Lorentzian's half width), and fitted to 1/(ρ + aη) + cη. The result is the cells' mean ρ, and the extrapolation is our own. The atoms are at rest, so it leaves out phonons, as well as grain boundaries, surfaces, spin–orbit coupling and localisation beyond the cell.", "structures found by": "Three supercells of different shapes each had 192 Co sites. In each, 23 random Co atoms were replaced by P. Each cell was shaken and relaxed on the learned potential PET-MAD, and PBEsol then relaxed its atoms and its cell. The disorder is frozen in, and wasn't annealed. We didn't calculate whether the crystal would hold so much, or would hold it in this form, so a real film may instead have other defects, clusters or a second phase.", "our tests": "We compared about 680 of our results with about 3 defects for each 100 sites, in PBEsol, with the dilute limit by another method and program, which they needn't match exactly. In hosts with ample carriers, about 530 defects with no spin gave a median of 0.99 times that limit, with four fifths between 0.78 and 1.22 times, and all between 0.3 and 2.5. Another 70 weak scatterers, whose limit is under 5 µΩ·cm, gave 0.8 to 2.3 times, and 34 that were run with spin 0.2 to 1.9. In semimetals and other hosts with few carriers, 46 gave 0.1 to 3.3 times. That leaves out the cases that we call unresolved and ten whose guests lay in another place, and no larger amount was compared. The functionals share these errors, so their spread is no bound on them.", "lab check": "This method narrowly passed its lab check on crystals. r²SCAN (or PBEsol, for three with moments) was off by a factor of 1.32 on average, where our limit for passing is 1.35, against the measured residual resistivities of 21 crystals with 2 to 26% of vacancies or solutes. It gave 0.6 to 1.3 times the measured value, but 3.5 times for one nitride whose perfect crystal is unstable. It put in the right order all ten pairs that differ only in amount, and whose measured values differ by over 20%. None had interstitials or exchanged atoms, and none was of NiAl, TiN, Ru, Mo, Rh or Ir.", "doubts": ["Its moments began parallel, and its electrons' spins never flip. Unaligned moments or spin–orbit coupling could raise the value. r²SCAN tends to overestimate metals' moments."], "results": {"PBEsol": {"the residual resistivity, in µΩ·cm": 75.4, "the same from each cell alone, µΩ·cm": [77.2, 74.6, 74.2], "the same from η of 0.2 to 0.6 eV, µΩ·cm": 76.7, "the same for each spin alone, along the starting moments and against them, as a mean over the cells with spin, µΩ·cm": [110, 220], "the same for the perfect crystal, which should give zero, µΩ·cm": 0.3, "the perfect crystal's for each spin alone, µΩ·cm": [0.3, 2.9], "states at the Fermi level, per eV and atom": 0.93, "the perfect crystal's states there": 0.84, "mean and largest size of an atom's moment, μB": [1.16, 1.64], "each cell's net moment and the sum of its atoms' moments' sizes, μB": [[221.8, 223.4], [221.5, 223.0], [222.5, 224.0]]}, "r²SCAN": {"the residual resistivity, in µΩ·cm": 93.9, "the same from each cell alone, µΩ·cm": [96.9, 94.9, 89.9], "the same from η of 0.2 to 0.6 eV, µΩ·cm": 94.2, "the same for each spin alone, along the starting moments and against them, as a mean over the cells with spin, µΩ·cm": [140, 280], "the same for the perfect crystal, which should give zero, µΩ·cm": 0.0, "the perfect crystal's for each spin alone, µΩ·cm": [0.0, 4.2], "states at the Fermi level, per eV and atom": 0.73, "the perfect crystal's states there": 0.76, "mean and largest size of an atom's moment, μB": [1.44, 1.9], "each cell's net moment and the sum of its atoms' moments' sizes, μB": [[275.5, 276.0], [273.8, 274.4], [276.4, 276.7]]}, "LDA": {"the residual resistivity, in µΩ·cm": 70.9, "the same from each cell alone, µΩ·cm": [71.9, 70.4, 70.4], "the same from η of 0.2 to 0.6 eV, µΩ·cm": 73.3, "the same for each spin alone, along the starting moments and against them, as a mean over the cells with spin, µΩ·cm": [110, 210], "the same for the perfect crystal, which should give zero, µΩ·cm": 0.6, "the perfect crystal's for each spin alone, µΩ·cm": [0.9, 2.5], "states at the Fermi level, per eV and atom": 1.0, "the perfect crystal's states there": 0.87, "mean and largest size of an atom's moment, μB": [1.07, 1.54], "each cell's net moment and the sum of its atoms' moments' sizes, μB": [[204.7, 206.1], [204.6, 206.0], [205.0, 206.4]]}}, "the methods' range, as % of their mean": 29, "the resistivity over the number of defects for each 100 of all the sites, µΩ·cm": {"PBEsol": 6.3, "r²SCAN": 7.8, "LDA": 5.9}, "each element's rough share of the states at the Fermi level within the atoms' spheres, in PBEsol, %": {"Co": 99, "P": 1}, "the relaxed cells, in PBEsol": {"density, g/cm³": 8.99, "the perfect crystal's density, g/cm³": 9.5, "swelling over the perfect crystal with as many sites, % by volume (unsure by 0.5 points or more)": -0.3, "the largest principal strain of any cell against the perfect crystal, at equal volumes, % (unsure by up to 2 points)": 1.0, "rms move of the atoms from their sites, Å": 0.19, "shortest and typical distance from an atom of the first element to the nearest of the second, Å": {"P–P": [2.35, 2.9], "P–Co": [2.12, 2.23], "Co–Co": [2.31, 2.39]}}, "the first cell": {"vectors, Å": [[11.064, 2.1, 3.884], [4.989, 0.043, -11.873], [-2.462, 12.68, -0.033]], "atoms, Å": [["P", 1.26, 3.19, -2.87], ["P", 3.91, 3.05, -2.89], ["P", 5.22, 5.69, -3.11], ["P", 3.4, 8.02, -3.01], ["P", 3.57, 7.54, 0.72], ["P", 8.55, 9.31, -8.8], ["P", 1.26, 11.96, -3.15], ["P", 1.22, 11.94, 1.11], ["P", 5.81, 8.83, -1.04], ["P", 3.76, 13.41, -0.95], ["P", 8.68, 13.41, -9.02], ["P", 11.08, 3.62, -2.97], ["P", 9.64, 5.32, 0.88], ["P", 9.79, 6.91, 3.26], ["P", 8.58, 9.32, -1.3], ["P", 8.53, 9.38, 2.25], ["P", 6.36, 12.04, -3.09], ["P", 12.36, 7.04, -4.98], ["P", 0.3, 5.8, -3.02], ["P", 11.36, 9.34, -1.34], ["P", 12.31, 9.78, -7.08], ["P", 12.35, 11.51, -4.88], ["P", -0.36, 11.07, -1.04], ["Co", 4.94, 1.45, -10.86], ["Co", 6.18, 0.74, -8.89], ["Co", 2.45, 2.69, -0.98], ["Co", 6.2, 3.54, -10.94], ["Co", 7.42, 2.88, -8.93], ["Co", 4.99, 5.67, -10.9], ["Co", 6.21, 5.0, -8.95], ["Co", 3.71, 7.75, -10.91], ["Co", 4.98, 7.11, -8.96], ["Co", 3.75, 3.57, -6.87], ["Co", 4.99, 2.83, -4.92], ["Co", 4.97, 2.67, -0.95], ["Co", 3.68, 3.44, 0.96], ["Co", 9.89, 2.84, -8.95], ["Co", 2.53, 5.69, -6.92], ["Co", 3.81, 5.01, -4.99], ["Co", 2.88, 5.86, -2.99], ["Co", 3.67, 4.72, -1.08], ["Co", 2.42, 5.54, 0.88], ["Co", 8.67, 4.97, -8.98], ["Co", 1.19, 7.8, -3.05], ["Co", 2.24, 7.0, -1.0], ["Co", 6.1, 7.8, -10.98], ["Co", 7.45, 7.15, -9.06], ["Co", -0.03, 9.87, -3.03], ["Co", 1.12, 9.22, -1.05], ["Co", 4.9, 9.89, -10.93], ["Co", 6.18, 9.22, -8.97], ["Co", 3.73, 11.98, -10.93], ["Co", 4.96, 11.32, -8.93], ["Co", 6.2, 3.58, -6.93], ["Co", 7.45, 2.9, -4.98], ["Co", 6.19, 3.56, -2.99], ["Co", 7.4, 2.86, -1.03], ["Co", 6.11, 3.51, 0.95], ["Co", 12.3, 2.85, -8.94], ["Co", 5.0, 5.7, -6.95], ["Co", 6.25, 4.99, -5.0], ["Co", 6.15, 4.95, -1.03], ["Co", 4.86, 5.6, 0.87], ["Co", 11.08, 5.02, -8.98], ["Co", 3.78, 7.81, -6.97], ["Co", 5.0, 7.13, -4.98], ["Co", 4.69, 6.92, -1.35], ["Co", 9.87, 7.2, -9.02], ["Co", 2.55, 9.98, -6.92], ["Co", 3.74, 9.25, -5.01], ["Co", 2.43, 10.03, -3.0], ["Co", 3.53, 9.08, -0.98], ["Co", 2.31, 9.97, 0.89], ["Co", 1.29, 12.06, -6.92], ["Co", 2.57, 11.39, -4.94], ["Co", 2.61, 11.37, -1.1], ["Co", 7.47, 11.4, -8.98], ["Co", 2.48, 1.27, -2.93], ["Co", 0.95, 12.97, -0.92], ["Co", 7.38, 1.43, -10.86], ["Co", 6.15, 13.45, -8.91], ["Co", 8.66, 3.58, -6.97], ["Co", 9.9, 2.89, -4.99], ["Co", 8.67, 3.6, -3.01], ["Co", 9.84, 2.84, -1.05], ["Co", 8.56, 3.42, 0.94], ["Co", 9.76, 2.77, 2.93], ["Co", 7.45, 5.7, -7.0], ["Co", 8.69, 5.01, -5.0], ["Co", 7.49, 5.71, -2.98], ["Co", 8.6, 4.98, -1.04], ["Co", 7.34, 5.61, 0.94], ["Co", 8.53, 4.87, 2.94], ["Co", 6.23, 7.79, -6.99], ["Co", 7.49, 7.1, -5.01], ["Co", 6.31, 7.76, -3.02], ["Co", 7.53, 7.22, -0.95], ["Co", 6.09, 7.6, 0.89], ["Co", 7.41, 7.02, 2.91], ["Co", 4.98, 9.91, -6.96], ["Co", 6.23, 9.19, -5.02], ["Co", 4.92, 9.67, -3.01], ["Co", 4.68, 9.52, 1.18], ["Co", 11.35, 9.17, -9.04], ["Co", 3.77, 12.04, -6.94], ["Co", 5.03, 11.3, -4.96], ["Co", 4.16, 11.97, -2.85], ["Co", 5.12, 10.9, -0.9], ["Co", 3.81, 11.88, 0.87], ["Co", 9.91, 11.27, -8.99], ["Co", 4.97, 1.47, -6.91], ["Co", 6.22, 0.75, -4.93], ["Co", 4.98, 1.08, -2.8], ["Co", 4.89, 1.23, 0.98], ["Co", 11.1, 3.59, -6.95], ["Co", 12.34, 2.89, -4.98], ["Co", 12.28, 2.92, -1.05], ["Co", 11.02, 3.46, 0.94], ["Co", 1.09, 0.7, -0.96], ["Co", 9.88, 5.7, -7.0], ["Co", 11.11, 5.0, -4.93], ["Co", 9.9, 5.75, -2.93], ["Co", 11.07, 5.1, -0.87], ["Co", -0.12, 2.82, -1.02], ["Co", 8.66, 7.79, -7.0], ["Co", 9.93, 7.11, -5.01], ["Co", 8.7, 7.83, -3.05], ["Co", 10.0, 7.48, -0.99], ["Co", 9.12, 7.45, 1.24], ["Co", 7.43, 9.94, -6.96], ["Co", 8.69, 9.22, -5.05], ["Co", 7.39, 9.94, -3.1], ["Co", 7.26, 9.68, 0.48], ["Co", 6.21, 12.02, -6.97], ["Co", 7.48, 11.34, -5.05], ["Co", 7.45, 11.38, -1.17], ["Co", 6.18, 11.91, 0.9], ["Co", 7.33, 11.24, 2.84], ["Co", 7.43, 1.48, -6.93], ["Co", 6.21, 13.45, -5.03], ["Co", 7.42, 1.53, -3.04], ["Co", 6.06, 13.3, -1.12], ["Co", 7.35, 1.36, 0.95], ["Co", 6.09, 13.33, 2.89], ["Co", 13.55, 3.54, -6.95], ["Co", 3.72, 0.8, -8.87], ["Co", 13.57, 3.61, -2.98], ["Co", 3.73, 0.79, -4.96], ["Co", 12.32, 5.65, -6.97], ["Co", 13.56, 5.01, -4.95], ["Co", 12.35, 5.67, -2.88], ["Co", 2.53, 2.95, -4.73], ["Co", 11.11, 7.74, -7.03], ["Co", 11.21, 7.81, -3.11], ["Co", 1.36, 5.08, -4.86], ["Co", 1.24, 4.8, -1.3], ["Co", 9.91, 9.89, -7.04], ["Co", 11.19, 9.26, -5.1], ["Co", 9.93, 9.93, -3.11], ["Co", 9.86, 9.69, 0.49], ["Co", -0.28, 6.85, -1.14], ["Co", 8.68, 12.04, -7.0], ["Co", 9.92, 11.32, -5.06], ["Co", 8.72, 12.06, -3.11], ["Co", 9.89, 11.35, -1.17], ["Co", 8.6, 11.9, 0.83], ["Co", 9.74, 11.15, 2.84], ["Co", 9.89, 1.46, -6.95], ["Co", 8.67, 13.45, -5.05], ["Co", 7.42, 14.11, -3.04], ["Co", 8.63, 13.42, -1.07], ["Co", 7.34, 14.02, 0.87], ["Co", 8.48, 13.31, 2.87], ["Co", 14.79, 5.6, -6.91], ["Co", 4.98, 2.88, -8.88], ["Co", 13.52, 7.77, -6.91], ["Co", 3.76, 4.99, -8.89], ["Co", 2.51, 7.14, -8.92], ["Co", 12.4, 10.0, -3.15], ["Co", 2.58, 7.15, -5.03], ["Co", 11.15, 11.97, -6.99], ["Co", 11.1, 12.1, -3.06], ["Co", 1.28, 9.3, -5.0], ["Co", 9.89, 14.12, -7.01], ["Co", 11.11, 13.49, -5.05], ["Co", 9.87, 14.17, -3.05], ["Co", 0.01, 11.37, -4.97], ["Co", 9.78, 14.05, 0.91], ["Co", 13.5, 11.91, -6.98], ["Co", 3.75, 9.2, -8.92], ["Co", 12.35, 14.12, -7.02], ["Co", 2.51, 11.36, -8.94]]}, "run_times": ["relaxations with the learned potential PET-MAD, and not DFT, 4 runs (192 atoms): 35 to 63 s each on 4 vCPUs (AMD EPYC, Intel Xeon).", "PBEsol test for moments, in VASP, 4 runs (192 atoms): 2,085 to 4,034 s each on 32 vCPUs (AMD EPYC, Intel Xeon).", "PBEsol relaxation, in VASP, 5 runs (192 atoms): 1,166 to 10,240 s each on 32 vCPUs (AMD EPYC, Intel Xeon).", "r²SCAN single point with optical matrix elements, in VASP, 6 runs (192 atoms): 6,486 to 10,748 s each on 32 vCPUs (AMD EPYC, Intel Xeon).", "PBEsol single point with optical matrix elements, in VASP, 6 runs (192 atoms): 3,436 to 12,073 s each on 32 vCPUs (AMD EPYC, Intel Xeon).", "LDA single point with optical matrix elements, in VASP, 6 runs (192 atoms): 5,250 to 10,532 s each on 32 vCPUs (AMD EPYC, Intel Xeon)."]}